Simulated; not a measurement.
{"material": "amorphous B₃₆Ge₃₄Si₃₀ oxide", "nominal_atomic_percent": {"B": 12.77, "Ge": 12.06, "O": 64.54, "Si": 10.64}, "how_its_cells_were_made": "The learned potential PET-MAD-S 1.6 cooled 6 melts of about 100 atoms (starting temperature 4000 to 4400 K) at 110 to 120 K/ps, with its pressure corrected to DFT's, to 45% of their starting temperature, and then to 300 K in a few ps. VASP, in r²SCAN+rVV10 without spin, then relaxed each glass's atoms and volume at 0 K. Springs kept the hot anions from pairing. So fast a quench leaves more disorder than a real glass has, and the composition may really crystallise or unmix.", "cell": "Number 6 of 6. One cell's values scatter about the glass's.", "atoms_in_the_cell": {"B": 12, "Ge": 12, "O": 64, "Si": 11}, "structure": {"method": "A learned potential's quench, last relaxed in r²SCAN+rVV10 by our DFT code.", "cubic_cell_side_angstrom": 11.415, "positions_angstrom": {"B": [[10.98, 9.15, 1.86], [9.75, 5.62, 4.16], [10.51, 5.35, 8.47], [8.81, 4.43, 7.32], [7.85, 9.93, 4.05], [11.3, 9.19, 9.61], [8.85, 8.3, 9.75], [1.51, 10.13, 5.47], [3.06, 0.15, 6.64], [8.64, 5.0, 1.01], [4.04, 1.38, 4.93], [11.39, 0.65, 4.63]], "Ge": [[6.06, 5.31, 11.25], [0.97, 4.6, 4.21], [9.25, 1.98, 6.3], [1.02, 3.54, 7.46], [6.24, 7.64, 9.12], [5.01, 7.57, 5.91], [4.99, 1.04, 2.59], [1.39, 7.37, 0.78], [1.87, 7.35, 5.36], [3.09, 1.64, 8.89], [7.42, 5.9, 5.47], [4.46, 7.83, 0.36]], "O": [[0.0, 7.1, 11.14], [1.21, 3.81, 5.75], [9.36, 4.59, 8.57], [5.27, 0.96, 5.42], [3.9, 1.9, 3.67], [10.15, 2.67, 10.24], [4.9, 8.37, 1.96], [2.94, 3.44, 0.55], [7.01, 9.44, 3.09], [10.75, 10.45, 2.18], [5.64, 3.66, 0.07], [3.66, 0.39, 7.83], [1.37, 8.94, 4.81], [9.08, 9.36, 4.24], [8.41, 5.26, 4.18], [2.77, 8.13, 0.05], [5.01, 8.8, 4.65], [5.37, 8.48, 10.42], [9.68, 5.85, 1.3], [9.56, 3.71, 6.42], [1.74, 6.17, 4.1], [7.49, 10.95, 4.89], [7.65, 5.05, 6.98], [6.61, 1.37, 3.19], [5.58, 7.9, 7.52], [4.67, 6.12, 0.48], [4.65, 1.42, 0.97], [0.65, 9.79, 10.59], [10.25, 8.62, 6.49], [5.72, 6.1, 5.21], [2.59, 3.12, 8.1], [0.99, 0.45, 0.74], [10.88, 0.35, 9.76], [8.92, 3.69, 0.82], [2.94, 1.15, 5.69], [10.67, 4.66, 3.85], [0.36, 4.85, 8.42], [0.78, 6.85, 6.61], [1.68, 3.72, 2.9], [10.15, 6.9, 4.49], [7.77, 8.48, 8.95], [9.89, 8.46, 1.41], [0.11, 2.12, 7.89], [6.32, 5.94, 9.61], [0.53, 11.07, 5.37], [0.28, 3.66, 0.65], [10.28, 6.69, 8.3], [10.21, 1.55, 1.34], [9.93, 9.14, 9.68], [2.56, 10.33, 6.33], [0.53, 8.72, 8.51], [4.3, 2.2, 9.95], [3.36, 7.19, 6.21], [7.94, 7.55, 5.75], [1.82, 5.76, 1.27], [4.67, 10.76, 2.91], [7.65, 2.0, 5.63], [0.45, 0.98, 3.38], [2.01, 0.72, 9.86], [7.4, 5.55, 0.9], [0.8, 8.55, 1.96], [10.31, 1.35, 5.1], [8.82, 7.31, 10.7], [9.13, 1.4, 7.97]], "Si": [[9.94, 7.19, 0.44], [10.39, 1.67, 8.99], [11.19, 7.75, 7.47], [6.77, 0.98, 4.78], [4.32, 2.73, 0.06], [1.68, 4.15, 1.32], [11.31, 0.52, 1.93], [0.81, 11.4, 10.6], [9.37, 8.13, 5.23], [5.38, 9.33, 3.15], [10.28, 2.89, 0.43]]}}, "density": {"method": "The volume that VASP's r²SCAN+rVV10 gave after the learned potential's quench.", "known_error": "It was 4% from the measured density (root mean square) in 45 oxide glasses and dense films.", "g_per_cm3": 2.61}, "thermal_conductivity": {"method": "Calculated by the harmonic theory of Allen and Feldman, in r²SCAN+rVV10 without spin, by our plane-wave PAW DFT code. That relaxed the cell's atoms again at its volume, to 0.003 eV/Å, and found its force constants by perturbation theory, at 500 eV and Γ. They were interpolated to 4×4×4 wavevectors, with the long-ranged forces of the Born charges. A mode's diffusivity sums its couplings to the others by the heat flux, and we gave that sum's delta function a Gaussian's standard deviation of 1.6 meV, which is four spacings of the lower half of the modes. The modes have Bose–Einstein statistics, and the structure is frozen at every temperature. Anharmonicity, the long free paths of sound waves, any electrons' heat and a film's interfaces are left out.", "known_error": "It usually reads low, and it failed its check on films. For about 55 bulk oxide glasses at room temperature, it gave a median 0.8 of the measured value, and 0.65 to 1.1 for eight in ten. About a quarter of those were measured as diffusivities, which we multiplied by our own heat capacities. For 19 oxide and nitride films the median was 0.8 too, but that range was 0.5 to 1.6, and it predicted the changes between one laboratory's films no better than assuming none. In–Zn and In–Ga–Zn oxides read 0.45 to 0.75, and no oxide of Hf or Zr could be checked. Other temperatures are nearly unchecked, and the cold values can be much lower still, as Si₃N₄'s was at 100 K.", "at_300_k_w_per_m_k": 0.569, "along_x_y_and_z_at_300_k_w_per_m_k": [0.56, 0.578, 0.571], "by_temperature_w_per_m_k": {"100 K": 0.354, "150 K": 0.444, "200 K": 0.5, "250 K": 0.539, "300 K": 0.569, "400 K": 0.613, "500 K": 0.643, "600 K": 0.663}}, "dielectric_response": {"method": "Perturbation theory in r²SCAN+rVV10 by our DFT code, on a shifted 2×2×2 mesh, with the ions' part from the harmonic modes at Γ. One soft mode can dominate that part in a cell.", "known_error": "These weren't themselves checked against measurements. In 356 oxide cells both constants were a median 2% above those of a method in VASP, whose static constant erred by about 25% against measured oxides. That one was 1.6 to 1.8 times too high for five of nine films with much La or Zr, and only 0.4 to 0.6 of the four highest measured constants, those of Nb₂O₅, SrTa₂O₆, LaLuO₃ and a bismuth borate.", "electronic_dielectric_constant": 2.26, "static_dielectric_constant": 4.09, "mean_born_charges_e": {"B": 2.18, "Ge": 3.23, "O": -1.57, "Si": 3.24}}, "run_times": ["r²SCAN+rVV10 relaxation, perturbation theory with a field and Allen–Feldman sums in our DFT code (99 atoms): 498 s on 16 vCPUs (AMD EPYC)."]}